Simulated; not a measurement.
{"formula": "Sc2PdAu", "space_group": "Fm-3m", "property": "plasma frequency and Fermi velocity", "method": {"name": "r²SCAN", "program": "The DFT code and BoltzTraP2 26.3.1", "known_error": "In our tests on 28 metals, its plasma frequencies missed the measured ones by 13% in the median and were mostly too high, most of all in the magnets Fe and FeSn, at 1.7 and 2.6 times the measured."}, "notes": ["BoltzTraP2 interpolated the bands from 256 irreducible k-points. The sums over the Fermi surface are at 300 K, without spin–orbit coupling. The plasma frequency is Drude's, unscreened. All electrons are taken to have one mean free path λ, which isn't calculated. Correlations that make electrons heavier are left out."], "structure": {"cell": {"a": 6.68}, "sites": [["Sc", "8c", 0.25, 0.25, 0.25], ["Pd", "4a", 0, 0, 0], ["Au", "4b", 0.5, 0.5, 0.5]], "relaxed_in": "r²SCAN", "starting_structure": "a calculated one from the Alexandria database"}, "values": {"plasma_frequency_eV": 6.17, "rms_fermi_velocity_1e5_m_per_s": 6.36, "resistivity_times_mean_free_path_1e-16_ohm_m2": 8.59}, "ground_state": {"method": "r²SCAN", "program": "dft", "energy_above_hull_meV_per_atom": 9, "magnetic_order": "none"}, "notes_on_the_results": {"notes": ["On their own k-mesh, these sums have 0.67 states per eV and atom at the Fermi level.", "The remaining notes are on the crystal's structure and ground state.", "The crystal's relaxation began in space group Fmmm with 4 atoms in the primitive cell, and ended within 0.03 Å of the higher symmetry of space group Fm-3m."]}, "run_times": {"this_property": ["r²SCAN single point with band energies, 5 runs (4 atoms, 9×9×9 k-mesh): from 7 s (bands at 45 k-points) to 12 s (bands at 320 k-points) on 4 vCPUs (AMD EPYC), summing to 46 s.", "BoltzTraP2, band interpolation and Boltzmann transport, 3 runs (4 atoms, 4 bands): from 12 s (256 irreducible k-points) to 13 s (104 irreducible k-points) on 4 vCPUs (AMD EPYC), summing to 38 s.", "Together these used 5.6 vCPU-minutes."]}}